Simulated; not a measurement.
{"formula": "CaMgP2O7", "space_group": "P-1", "property": "point defect", "of": {"defect": "La on Ca's site"}, "method": {"name": "r²SCAN supercell at one k-point, searched from several starting structures in PBEsol, corrected for its size, and set against HSE06's band edges", "program": "VASP 6.6.1, with our DFT code for the band edges and the permittivity, and pydefect 0.10.1 for the correction"}, "notes": ["Charges from +1 to −3 were calculated, in a supercell of 88 atoms whose images lie 9.5 Å apart. There, at one mean-value k-point, away from Γ, VASP relaxed 20 defect structures with PBEsol, and then, with r²SCAN, the best at each charge that the defect held. A relaxation stops, often at its first step in the second functional, once it is predicted to gain under 4 meV more in the first or 8 meV in the second, and that gain is counted. One that runs out of steps may have up to 50 meV left. The size correction (after Kumagai and Oba) uses a static permittivity of 6.8 to 10.7 by axis.", "This La has its usual valence at a charge of +1, so at −1 and −3 the last electrons may be trapped on the host's atoms beside it. Only the nearest neighbours are listed, so longer bonds may be left out.", "The remaining notes are on the crystal's structure and ground state.", "The gap in r²SCAN is typically 20 to 30% too narrow, by our tests."], "caution": "Some of these results are doubtful; see the notes after them.", "structure": {"cell": {"a": 6.437, "b": 6.531, "c": 6.622, "alpha": 66.14, "beta": 87.03, "gamma": 82.52}, "sites": [["Ca", "2i", 0.14, 0.2313, 0.3203], ["Mg", "2i", 0.3512, 0.4017, 0.7251], ["P", "2i", 0.142, 0.7307, 0.2493], ["P", "2i", 0.3709, 0.8615, 0.8276], ["O", "2i", 0.029, 0.3949, 0.7828], ["O", "2i", 0.066, 0.8838, 0.3631], ["O", "2i", 0.2195, 0.8947, 0.0169], ["O", "2i", 0.2716, 0.7066, 0.7534], ["O", "2i", 0.3283, 0.5542, 0.3646], ["O", "2i", 0.3743, 0.1023, 0.6575], ["O", "2i", 0.4158, 0.244, 0.063]], "relaxed_in": "r²SCAN", "starting_structure": "a guess, made by putting other elements into another crystal's structure, and relaxing or resizing it with learned potentials"}, "values": {"stable_charges": null, "transition_levels": null, "formation_energy_with_fermi_level_at_valence_band_top_eV": null, "formation_energy_with_fermi_level_in_mid_gap_eV": null}, "ground_state": {"method": "r²SCAN", "program": "our DFT code", "energy_above_hull_meV_per_atom": 0, "magnetic_order": "none"}, "notes_on_the_results": {"notes": ["The band edges are HSE06's, by our DFT code, 7.2 eV apart. Aligned by the mean electrostatic potential, HSE06's valence-band top lies 0.85 eV below r²SCAN's, and its conduction-band bottom 0.29 eV above r²SCAN's, whose gap is 6.08 eV with the supercell's settings. Unless it is said below, a deep level stays put while those edges move, so its depth changes by that edge's shift.", "The defect's levels aren't settled, since at a charge of −3 the whole cell rearranged. Started from the same rearrangement, the perfect supercell gains nothing that matters in PBEsol, so the rearrangement is the defect's own, and reaches too far for this cell.", "The study goes on without counting those runs of the defect, so none of the numbers below is settled. As the Fermi level rises through the gap, the defect's charge goes from +1 to −1, then −3. (+1/−1) lies 5.47 eV above the valence-band top and 1.74 eV below the conduction-band bottom. It takes more than one electron at once (negative U), and there the charge 0 lies 0.68 eV higher. (−1/−3) lies 6.40 eV above the valence-band top and 0.82 eV below the conduction-band bottom. It takes more than one electron at once (negative U), and there the charge −2 lies 0.30 eV higher. A missing state could only deepen the donor level.", "At a charge of +1, it has 7 O at 2.36 to 2.67 Å, where Ca had 7 O at 2.28 to 2.68 Å. At a charge of −1, it has 7 O at 2.39 to 2.68 Å and 1 P at 2.73 Å, where Ca had 7 O at 2.28 to 2.68 Å, and one Ca atom has moved 1.0 Å towards the defect's site. At a charge of −3, it has 3 O at 2.09 to 2.69 Å, where Ca had 7 O at 2.28 to 2.68 Å (of which 4 O are now 2.57 to 3.45 Å away), and lies 0.6 Å off the site, and one O atom has moved 1.3 Å off its site.", "Formation energy, not settled: 0.79 eV with the Fermi level in mid-gap (−2.82 eV at the valence-band top and −0.72 eV at the conduction-band bottom), under the conditions of growth that favour the defect most, with chemical potentials, counted from the elements at 0 K, of −5.99 eV for La and −4.45 eV for Ca, in equilibrium with elemental P, solid Ca₂P₂O₇, solid Mg₂P₂O₇ from the Materials Project, solid LaPO₄ from the Materials Project and solid Mg₃(PO₄)₂ from the Materials Project. Where the energy is below zero, the defect would form until it had moved the Fermi level.", "At a charge of −3 the defect can capture a hole from the valence-band top, which frees 6.10 eV. Its luminescence isn't settled, since its levels aren't, so these numbers are only for information. The atoms then move, by 11.7 amu^½ Å in mass-weighted distance, and give 2.36 eV to phonons, so the emission peaks at 3.73 eV. Of that relaxation, 0.60 eV is the correction for the cell's size, mostly for the ions' polarisation beyond it. The motion and its forces are only those within the cell. By the forces that set off that motion, the phonons' mean energy is 52 meV, and so the Huang–Rhys factor is 46. That makes the band 0.82 eV wide at half its height in the cold, and 0.94 eV at 300 K. The two states' parabolas cross 1.5 eV up, which is the classical barrier to capture without light. Any error in HSE06's gap passes into these energies. This capture is at the level (−2/−3), 6.10 eV above the valence-band top and 1.12 eV below the conduction-band bottom. That isn't among the levels above, since the state at a charge of −2 misses being stable by 0.30 eV where it comes nearest. In that state, with one unpaired electron and 69% of the atoms' spin on one La, one P and one O, it has 7 O at 2.43 to 2.76 Å and 1 P at 2.79 Å, where Ca had 7 O at 2.28 to 2.68 Å, and one Ca atom has moved 1.1 Å towards the defect's site.", "At a charge of −1 and −3 at least one starting structure didn't settle, or rearranged the whole cell, and is left out. Where La has a partly filled d or f shell, its levels are less sure, since r²SCAN misplaces such a shell.", "These further numbers aren't settled. Another state at a charge of −3 isn't counted, since the whole cell rearranged. If it is counted, then by r²SCAN's own states, at +1, 0, −1, −2 and −3, (−1/−3) lies 1.68 eV below the conduction-band bottom."], "on_the_method": {"known_error": "Twenty donors' levels were 0.15 eV from measured ones on average, but the seven deeper than 0.1 eV were 0.4 off and the worst 1.4; formation energies were 0.5 eV off for Schottky and Frenkel pairs, nearly all in halides, and a like calculation of neutral oxygen vacancies was 0.8 eV off."}}, "run_times": {"this_property": ["Our DFT code, r²SCAN single point (22 atoms, 48 k-points): 14 s on 4 vCPUs (AMD EPYC).", "Our DFT code, HSE06 single point with band energies (22 atoms, 3×3×3 k-mesh, bands at 1 k-point): 82 s on 16 vCPUs (AMD EPYC).", "Our DFT code, r²SCAN single point with band energies (22 atoms, 80 k-points, bands at 4 k-points): 12 s on 16 vCPUs (AMD EPYC).", "Our DFT code, r²SCAN DFPT Γ-point phonons, permittivity and Born charges with their ground state (22 atoms, 48 k-points, further k-points of its own for the field's response): 58 s on 16 vCPUs (AMD EPYC).", "pydefect, finite-size charge corrections, 24 runs: 2 to 4 s each on 4 vCPUs, summing to 67 s.", "Its runs, timed or not, include those on the perfect crystal, and any on an element, but not those behind its hull of competing phases."]}}